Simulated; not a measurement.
{"formula": "TiPtGe", "space_group": "F-43m", "property": "self-trapping of a carrier as a small polaron", "of": {"carrier": "hole"}, "method": {"name": "r²SCAN supercell at one k-point, searched from several distortions in PBEsol, with the carrier's self-interaction avoided by taking its energy from an orbital of the distorted, neutral cell and its forces from a run with a twentieth of it", "program": "VASP 6.6.1, with our DFT code for the permittivities", "known_error": "In 34 cases in oxides and halides, of which only three were free holes, it agreed with measurement on whether a carrier traps itself."}, "notes": ["A starting distortion around a single atom was calculated for Ti, Pt and Ge.", "The values leave out spin–orbit coupling.", "The remaining notes are on the crystal's structure and ground state.", "In an intermetallic compound, boride, carbide or silicide of a transition metal, the gap in r²SCAN can be too wide as well as too narrow.", "With spin–orbit coupling a gap in r²SCAN is usually too narrow, so it needn't be nearer the real one than the gap without."], "structure": {"cell": {"a": 5.948}, "sites": [["Ti", "4a", 0, 0, 0], ["Pt", "4c", 0.25, 0.25, 0.25], ["Ge", "4b", 0.5, 0.5, 0.5]], "relaxed_in": "r²SCAN", "starting_structure": "a calculated one from the Materials Project"}, "values": {"trapping_energy_eV": 0.0}, "ground_state": {"method": "r²SCAN", "program": "our DFT code", "energy_above_hull_meV_per_atom": 0, "magnetic_order": "none"}, "notes_on_the_results": {"notes": ["The supercell has 48 atoms, and its images lie 10.3 Å apart. In that cell, at one mean-value k-point, away from Γ, VASP relaxed three starting distortions with PBEsol, in which none bound the hole, and then the likeliest of them with r²SCAN. In r²SCAN, at that k-point, the undistorted cell's highest filled orbital is 71% on Ti, 19% on Pt and 10% on Ge, counting only what lies within spheres about the atoms.", "No self-trapped hole was found. From the likeliest starting structure it spread too far to count as localised in both functionals, even when the forces that it exerts on the atoms were artificially increased. So the trapping energy is given as 0. A large polaron, wider than the cell, isn't ruled out."]}, "run_times": {"this_property": ["Our DFT code, r²SCAN single point (3 atoms, 6×6×6 k-mesh): 4 s on 4 vCPUs (AMD EPYC).", "Our DFT code, r²SCAN DFPT Γ-point phonons, permittivity and Born charges with their ground state (3 atoms, 7×7×7 k-mesh, further k-points of its own for the field's response): 13 s on 4 vCPUs (AMD EPYC)."]}}